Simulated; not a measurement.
{"material": "amorphous SiO₂/largely crystalline HfO₂ with an oxide layer of 50% Ce and 50% Nb", "family": "dipole layers between amorphous silica and largely crystalline hafnia", "design": {"dopant": "Nb", "codopant": "Ce", "share": 50}, "added_cations_1e14_per_cm2": {"Ce": 3.63, "Nb": 3.63}, "method": "Learned potentials made this structure. NEP89 quenched the two films, and PET-MAD relaxed them, and then, with every mass set to 25 u, melted the middle of the stack at 5000 K, held it at 3200 K for 4.5 ps, cooled it to 1400 K in 9 ps and then to 100 K, and relaxed it. r²SCAN at 500 eV (PAW, Γ point, dipole correction) then relaxed it for up to 12 steps, towards 0.12 eV/Å. Atoms tagged 0 stayed where the potentials put them, and those tagged 2 moved as one body. The undoped stacks' and crystalline oxides' values were calculated beforehand in the DFT code, with the same PAW files. A threshold shift is the vacuum step of a blank, which is the same stack with a layer of HfO₂, less this stack's.", "check_against_measurements": "This method missed its check: for six elements, differences between mean shifts were 0.32 V off, where 0.25 was allowed and predicting no change gives 0.44. That supports a large change's direction, and not its size. The other quantities are unchecked. No measured shift was compared for Ce. No measured shift was compared for Nb.", "limits": "There is no silicon channel, gate metal or fixed charge, and the layer was put at the interface by hand. The potentials have no explicit long-range electrostatics. PET-MAD's energies favour large dipoles more than r²SCAN's do, so it probably exaggerates differences between layers. The slab's free faces can set its gap. The melt's height is fixed by an assumed volume for each oxide, which the added thickness mostly repeats.", "note": "This is one small glass. Its step scatters from glass to glass by 0.6 to 1.2 V, depending on the layer, so only the mean of many is a prediction. A state's shares are as the DFT code divides it among the atoms, and another division would give other shares.", "zero_of_the_shifts": "The blank only adds HfO₂ to HfO₂, which should shift nothing, yet its vacuum step lies 0.26 ± 0.05 V from that of the stack with no layer, for an unknown cause. So the zero of these shifts is unsure by about that much, and those from the blank were mostly more negative than the measured ones.", "threshold_shift_of_all_cells_V": {"mean": -0.477, "standard_error": 0.052, "cells": 123, "mean_from_the_stack_with_no_layer": -0.204}, "r2SCAN": {"vacuum_step_hafnia_less_silica_eV": 0.785, "slab_gap_eV": 1.258, "highest_filled_state_shares": {"O": 0.93, "Si": 0.0, "Hf": 0.05, "Ce": 0.01, "Nb": 0.0}, "lowest_empty_state_shares": {"O": 0.03, "Si": 0.0, "Hf": 0.0, "Ce": 0.97, "Nb": 0.0}, "threshold_shift_V": -2.124, "largest_force_left_eV_per_angstrom": 0.113, "dopants": {"Ce": {"effective_coordination_number": 5.2, "oxygen_bond_angstrom": 2.255, "share_of_its_oxygens_on_Si": 0.11, "share_of_its_oxygens_on_Hf": 0.58}, "Nb": {"effective_coordination_number": 4.61, "oxygen_bond_angstrom": 1.913, "share_of_its_oxygens_on_Si": 0.28, "share_of_its_oxygens_on_Hf": 0.39}}, "Si_O_Si_bridges": 42, "oxygens_on_one_Si": 11, "O_O_bonds": 0}, "structure_from_the_learned_potentials": {"cell_angstrom": [10.5, 10.5, 30.0], "elements": "O Si O O O O Si O O O Si O O O Si O O Si O Si O Si O O O Si O Si Si O Si Si O O O O Si O O O O O Si O O O O O Si Si Si Si O O O O O O O O Si O O Si Si Si O O Si O Si O Hf O O O Hf Hf Hf O O O Hf Hf O O O Hf Hf O O Hf O O O O Hf O O Hf Hf Hf O O O O O O Hf O Hf O O O O O Hf O Hf Hf O Hf O Hf O O O O O O Hf O Hf O O O O O Hf Hf O O O O O O O O Ce Nb O O O O O O Ce O O O Nb O Ce O Nb O Ce Nb O O", "tags": "10101111011001011011101010001011110111000010000100101010010000010110110022222221112212211212111112211222112221112121212121212121221122121211121111111111111111111111111111", "positions_angstrom": [[5.481, 1.116, 13.534], [9.276, 6.598, 9.044], [1.522, 10.005, 10.775], [2.996, 5.014, 5.327], [9.619, 6.326, 13.235], [9.842, 9.114, 11.945], [6.563, 6.094, 19.364], [2.109, 3.144, 13.794], [1.563, 6.036, 7.058], [8.895, 6.189, 10.532], [0.953, 2.462, 12.939], [9.256, 2.443, 7.612], [2.486, 1.594, 9.052], [7.708, 2.303, 13.487], [8.118, 1.306, 7.501], [8.552, 2.309, 11.039], [3.474, 5.64, 12.085], [5.619, 5.34, 8.598], [4.552, 3.278, 12.074], [2.857, 0.197, 10.251], [7.661, 7.695, 12.209], [3.418, 9.474, 7.581], [1.448, 7.41, 11.489], [8.483, 7.932, 8.526], [7.738, 10.117, 13.437], [4.455, 5.193, 6.03], [5.246, 6.572, 5.668], [1.819, 4.564, 6.395], [7.041, 0.96, 14.133], [4.248, 5.209, 7.688], [4.925, 1.701, 12.127], [1.744, 3.02, 9.909], [7.332, 6.272, 15.462], [3.288, 10.345, 15.206], [0.328, 7.123, 8.991], [7.801, 10.13, 10.868], [8.516, 3.19, 12.424], [2.983, 4.002, 10.063], [0.644, 3.569, 8.899], [4.739, 2.2, 7.744], [10.146, 8.079, 6.617], [4.772, 8.794, 7.006], [8.244, 9.234, 12.158], [6.522, 4.073, 8.079], [7.016, 1.912, 6.467], [3.622, 9.763, 9.184], [6.17, 6.789, 8.126], [6.054, 1.56, 11.016], [5.922, 2.996, 6.988], [5.887, 7.631, 6.753], [7.501, 1.172, 10.495], [8.675, 8.676, 7.1], [0.71, 0.942, 13.382], [8.685, 10.321, 7.149], [1.244, 2.427, 11.285], [0.257, 4.085, 6.292], [2.465, 3.141, 6.916], [9.896, 9.473, 14.968], [2.119, 8.528, 7.435], [7.323, 1.287, 8.916], [10.026, 3.853, 7.745], [3.101, 0.407, 6.848], [5.366, 3.873, 5.728], [4.115, 4.528, 11.14], [0.922, 7.451, 7.497], [8.501, 6.254, 12.106], [7.869, 4.701, 12.323], [9.201, 5.213, 8.146], [0.923, 8.899, 11.859], [5.281, 5.166, 10.172], [3.167, 1.871, 7.596], [7.318, 8.254, 6.263], [9.672, 2.528, 23.143], [8.317, 9.531, 24.604], [3.066, 6.027, 24.613], [8.317, 6.027, 24.605], [9.685, 6.026, 23.136], [7.016, 4.275, 24.242], [9.685, 9.529, 23.135], [10.032, 5.98, 21.131], [4.123, 2.636, 20.95], [2.531, 7.938, 18.971], [1.77, 7.777, 24.243], [7.022, 7.778, 24.235], [9.581, 8.973, 17.527], [8.258, 0.791, 22.653], [5.867, 2.53, 24.671], [0.835, 7.602, 17.512], [8.683, 8.65, 19.29], [3.009, 4.27, 22.662], [7.036, 8.742, 17.892], [1.762, 0.779, 24.25], [6.849, 4.789, 20.261], [8.95, 0.959, 18.607], [5.933, 5.613, 17.925], [7.84, 3.755, 15.91], [5.274, 9.249, 19.293], [0.615, 2.528, 24.673], [5.538, 4.275, 22.858], [4.766, 2.572, 18.956], [2.451, 3.997, 20.644], [4.433, 6.028, 23.141], [0.289, 4.275, 22.86], [5.877, 6.033, 24.663], [3.702, 4.333, 19.041], [6.667, 1.848, 19.323], [3.021, 7.78, 22.659], [5.536, 0.782, 22.859], [4.42, 2.529, 23.15], [5.338, 7.17, 19.696], [2.622, 0.385, 20.611], [0.028, 7.668, 19.357], [5.878, 9.526, 24.665], [1.611, 8.902, 13.342], [5.548, 7.779, 22.847], [2.002, 5.873, 17.337], [7.015, 0.78, 24.242], [1.513, 9.423, 21.187], [4.432, 9.529, 23.143], [2.854, 0.378, 17.252], [3.058, 2.53, 24.631], [1.366, 7.524, 20.815], [8.259, 4.269, 22.654], [8.918, 4.535, 20.299], [0.625, 6.031, 24.667], [3.191, 2.372, 17.354], [3.066, 9.531, 24.615], [9.905, 6.752, 16.326], [0.289, 0.782, 22.86], [3.008, 0.791, 22.664], [3.61, 6.333, 18.463], [1.074, 1.042, 16.227], [1.764, 4.275, 24.249], [8.309, 2.53, 24.622], [9.275, 2.592, 20.94], [0.299, 7.778, 22.85], [4.281, 9.592, 21.012], [8.272, 7.78, 22.649], [8.111, 0.894, 20.53], [7.659, 2.234, 17.45], [9.366, 9.802, 20.857], [0.625, 9.525, 24.666], [2.7, 6.014, 20.648], [4.261, 7.113, 16.676], [7.341, 0.923, 15.729], [10.044, 3.356, 13.004], [0.464, 3.809, 16.163], [5.86, 3.097, 17.303], [8.066, 8.613, 16.044], [6.276, 4.881, 16.169], [3.673, 0.844, 11.461], [1.522, 0.348, 18.775], [4.711, 4.578, 15.269], [4.091, 0.664, 19.072], [6.035, 8.922, 15.15], [1.765, 8.935, 16.393], [0.327, 2.262, 18.698], [6.959, 9.743, 20.172], [1.592, 5.858, 14.398], [3.82, 7.692, 13.951], [2.415, 6.855, 13.13], [8.058, 6.706, 19.334], [9.578, 5.155, 15.113], [1.573, 2.133, 20.601], [1.032, 10.224, 14.915], [0.667, 4.173, 19.548], [2.486, 4.026, 15.794], [4.309, 8.674, 15.608], [4.441, 9.55, 17.396], [8.83, 3.608, 18.428]]}, "structure_after_r2SCAN": {"cell_angstrom": [10.5, 10.5, 30.0], "elements": "O Si O O O O Si O O O Si O O O Si O O Si O Si O Si O O O Si O Si Si O Si Si O O O O Si O O O O O Si O O O O O Si Si Si Si O O O O O O O O Si O O Si Si Si O O Si O Si O Hf O O O Hf Hf Hf O O O Hf Hf O O O Hf Hf O O Hf O O O O Hf O O Hf Hf Hf O O O O O O Hf O Hf O O O O O Hf O Hf Hf O Hf O Hf O O O O O O Hf O Hf O O O O O Hf Hf O O O O O O O O Ce Nb O O O O O O Ce O O O Nb O Ce O Nb O Ce Nb O O", "tags": "10101111011001011011101010001011110111000010000100101010010000010110110022222221112212211212111112211222112221112121212121212121221122121211121111111111111111111111111111", "positions_angstrom": [[5.419, 1.159, 13.472], [9.276, 6.598, 9.044], [1.448, 10.078, 10.672], [2.996, 5.014, 5.327], [9.582, 6.416, 13.182], [9.755, 9.201, 11.826], [6.45, 6.326, 19.138], [1.982, 3.305, 13.768], [1.563, 6.036, 7.058], [8.85, 6.219, 10.52], [0.863, 2.593, 12.905], [9.256, 2.443, 7.612], [2.486, 1.594, 9.052], [7.621, 2.36, 13.391], [8.118, 1.306, 7.501], [8.48, 2.419, 10.986], [3.381, 5.719, 11.965], [5.619, 5.34, 8.598], [4.455, 3.339, 12.078], [2.832, 0.214, 10.223], [7.597, 7.771, 12.171], [3.418, 9.474, 7.581], [1.348, 7.493, 11.38], [8.483, 7.932, 8.526], [7.7, 10.186, 13.423], [4.455, 5.193, 6.03], [5.246, 6.572, 5.668], [1.819, 4.564, 6.395], [6.969, 1.032, 14.074], [4.248, 5.209, 7.688], [4.856, 1.768, 12.088], [1.759, 3.056, 9.899], [7.294, 6.425, 15.262], [3.164, 10.531, 15.002], [0.328, 7.123, 8.991], [7.664, 10.217, 10.881], [8.431, 3.291, 12.379], [3.024, 4.007, 9.969], [0.644, 3.569, 8.899], [4.739, 2.2, 7.744], [10.146, 8.079, 6.617], [4.772, 8.794, 7.006], [8.171, 9.309, 12.128], [6.522, 4.073, 8.079], [7.016, 1.912, 6.467], [3.622, 9.763, 9.184], [6.17, 6.789, 8.126], [5.963, 1.701, 10.939], [5.922, 2.996, 6.988], [5.887, 7.631, 6.753], [7.426, 1.263, 10.498], [8.675, 8.676, 7.1], [0.59, 1.062, 13.261], [8.685, 10.321, 7.149], [1.229, 2.539, 11.274], [0.257, 4.085, 6.292], [2.465, 3.141, 6.916], [9.841, 9.542, 14.842], [2.119, 8.528, 7.435], [7.323, 1.287, 8.916], [10.026, 3.853, 7.745], [3.101, 0.407, 6.848], [5.366, 3.873, 5.728], [4.077, 4.58, 11.108], [0.922, 7.451, 7.497], [8.437, 6.332, 12.091], [7.773, 4.796, 12.311], [9.201, 5.213, 8.146], [0.833, 8.979, 11.762], [5.29, 5.185, 10.17], [3.167, 1.871, 7.596], [7.318, 8.254, 6.263], [9.549, 2.815, 22.93], [8.194, 9.819, 24.391], [2.943, 6.315, 24.401], [8.194, 6.315, 24.392], [9.562, 6.314, 22.924], [6.892, 4.562, 24.03], [9.562, 9.816, 22.922], [9.897, 6.223, 20.93], [4.004, 2.914, 20.734], [2.424, 8.224, 18.807], [1.647, 8.065, 24.031], [6.899, 8.066, 24.022], [9.483, 9.196, 17.395], [8.135, 1.079, 22.44], [5.744, 2.817, 24.459], [0.716, 7.867, 17.414], [8.576, 8.878, 19.154], [2.886, 4.558, 22.45], [6.938, 8.934, 17.727], [1.639, 1.067, 24.038], [6.68, 4.988, 19.998], [8.869, 1.238, 18.405], [5.873, 5.897, 17.666], [7.744, 3.908, 15.686], [5.182, 9.51, 19.109], [0.492, 2.815, 24.46], [5.414, 4.563, 22.646], [4.682, 2.84, 18.785], [2.326, 4.284, 20.441], [4.31, 6.316, 22.928], [0.166, 4.563, 22.648], [5.754, 6.32, 24.45], [3.569, 4.587, 18.799], [6.566, 2.098, 19.131], [2.898, 8.067, 22.446], [5.413, 1.069, 22.646], [4.297, 2.817, 22.937], [5.24, 7.411, 19.48], [2.537, 0.678, 20.402], [-0.074, 7.946, 19.258], [5.755, 9.814, 24.452], [1.532, 9.012, 13.224], [5.424, 8.067, 22.634], [1.864, 6.132, 17.214], [6.892, 1.068, 24.029], [1.41, 9.748, 21.002], [4.309, 9.817, 22.93], [2.786, 0.61, 17.066], [2.935, 2.818, 24.419], [1.317, 7.847, 20.675], [8.136, 4.556, 22.442], [8.791, 4.809, 20.097], [0.502, 6.319, 24.455], [3.125, 2.61, 17.138], [2.943, 9.818, 24.402], [9.785, 6.921, 16.278], [0.166, 1.07, 22.647], [2.884, 1.079, 22.451], [3.479, 6.598, 18.317], [0.97, 1.21, 16.059], [1.641, 4.562, 24.037], [8.186, 2.817, 24.41], [9.17, 2.87, 20.721], [0.176, 8.066, 22.637], [4.172, 9.853, 20.797], [8.149, 8.068, 22.437], [8.027, 1.166, 20.343], [7.561, 2.461, 17.294], [9.262, 10.086, 20.663], [0.501, 9.813, 24.453], [2.62, 6.292, 20.437], [4.1, 7.301, 16.476], [7.248, 1.059, 15.659], [9.954, 3.479, 12.948], [0.412, 3.959, 16.167], [5.768, 3.376, 17.114], [7.977, 8.718, 15.901], [6.18, 5.065, 15.963], [3.625, 0.868, 11.437], [1.469, 0.608, 18.573], [4.618, 4.797, 15.057], [4.044, 0.924, 18.854], [5.921, 9.09, 15.005], [1.716, 9.109, 16.244], [0.229, 2.551, 18.464], [6.864, 10.014, 19.965], [1.558, 6.024, 14.323], [3.773, 7.85, 13.745], [2.356, 6.983, 13.008], [7.955, 6.917, 19.161], [9.514, 5.285, 15.11], [1.469, 2.421, 20.37], [0.953, 10.362, 14.792], [0.552, 4.464, 19.342], [2.451, 4.282, 15.73], [4.187, 8.86, 15.434], [4.362, 9.765, 17.195], [8.718, 3.88, 18.192]]}, "run_times": ["melt and quench of 2 cells with the learned potential PET-MAD, 64 runs (170 atoms): 2,594 to 6,460 s each on 4 vCPUs (AMD EPYC, Intel Xeon).", "r²SCAN relaxation, 128 runs (170 atoms): 470 to 13,228 s each on 16 vCPUs (AMD EPYC, Intel Xeon).", "HSE06 single point, 4 runs (170 atoms): 803 to 1,091 s each on 16 vCPUs (AMD EPYC)."]}